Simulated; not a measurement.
{"formula": "Zr2Pd2AlSb", "space_group": "I-42d", "property": "dielectric response", "method": {"name": "r²SCAN perturbation theory, at 0 K", "program": "dft"}, "notes": ["In our tests on crystals that have gaps under 1.5 eV and no Pb or Bi, the electronic permittivity was up to 40% off.", "The indices and the reflectance, at normal incidence, hold well below the gap and above the vibrations, and the polarisability is by Clausius and Mossotti's relation. A single permittivity is a mean over directions, and the single index and the reflectance follow from the mean electronic permittivity. The principal indices are listed lowest first, and the birefringence is their spread.", "Tensors have x along a and y in the plane of a and b, and a Born tensor is that of the atom at its site's listed position, with a row for each direction of the field.", "The listed frequencies are harmonic, at Γ and transverse, with each degenerate set given once. Stability away from Γ wasn't calculated.", "The static permittivity is for a cell that keeps its shape, so it leaves out any part from a piezoelectric strain.", "The values leave out spin–orbit coupling.", "The remaining notes are on the crystal's structure and ground state.", "In an intermetallic compound, boride, carbide or silicide of a transition metal, the gap in r²SCAN can be too wide as well as too narrow."], "caution": "Some of these results are doubtful; see the notes after them.", "structure": {"cell": {"a": 6.278, "c": 12.566}, "sites": [["Zr", "8c", 0, 0, 0.2456], ["Pd", "8d", 0.2413, 0.25, 0.125], ["Al", "4a", 0, 0, 0], ["Sb", "4b", 0, 0, 0.5]], "relaxed_in": "r²SCAN", "starting_structure": "a calculated one from the Open Quantum Materials Database"}, "values": {"static_permittivity": 23.3, "electronic_permittivity": 19.0, "ionic_permittivity": 4.23, "refractive_index": 4.36, "principal_refractive_indices": [4.357, 4.357, 4.378], "birefringence": 0.021, "reflectance_below_the_gap": 0.393, "electronic_polarisability_Å3_per_formula_unit": 25.3, "static_permittivity_tensor": [[23.2, 0, 0], [0, 23.2, 0], [0, 0, 23.5]], "electronic_permittivity_tensor": [[19.0, 0, 0], [0, 19.0, 0], [0, 0, 19.2]], "born_charges_e": [{"site": "Zr", "mean": 2.65, "tensor": [[2.91, 0.41, 0], [0.47, 2.4, 0], [0, 0, 2.65]]}, {"site": "Pd", "mean": -3.43, "tensor": [[-3.46, 0, 0], [0, -3.42, -0.3], [0, -0.68, -3.41]]}, {"site": "Al", "mean": 1.07, "tensor": [[1.15, 0.13, 0], [-0.13, 1.15, 0], [0, 0, 0.91]]}, {"site": "Sb", "mean": 0.48, "tensor": [[0.42, -0.21, 0], [0.21, 0.42, 0], [0, 0, 0.61]]}], "infrared_active_frequencies_cm-1": [108, 118, 129, 129, 136, 159, 177, 194, 202, 207, 221, 272, 277, 282], "permittivity_that_each_adds": [0.05, 0.06, 0.0, 0.13, 0.0, 0.05, 0.14, 1.27, 1.15, 1.07, 0.12, 0.08, 0.02, 0.09], "other_optical_frequencies_cm-1": [110, 138, 138, 157, 163, 187, 192, 195, 295], "highest_polar_longitudinal_frequency_cm-1": 284}, "ground_state": {"method": "r²SCAN", "program": "dft", "energy_above_hull_meV_per_atom": 18, "magnetic_order": "none"}, "notes_on_the_results": {"notes": ["The k-mesh may be coarse for the vibrations. It wasn't refined further, since a small error in their forces would change the static permittivity by under 4%.", "The least direct gap is only 0.69 eV in r²SCAN, whose gaps are usually too narrow, so the electronic permittivity and the figures that grow with it may be too large. In our tests r²SCAN's ε∞ was 7% above measurement in GaAs, but 29% in Cu₂O, whose band edge has d states.", "Of the 4.23 that the ions add to the mean permittivity, 1.27 comes from the vibration at 194 cm⁻¹ (kinetic energy 46% Pd, 28% Zr and 22% Sb), 1.15 from that at 202 cm⁻¹ (58% Pd and 38% Zr) and 1.07 from that at 207 cm⁻¹ (71% Zr, 14% Pd and 11% Sb). The lowest vibration that adds 0.1 or more is at 129 cm⁻¹ (54% Pd and 41% Sb), and adds 0.13. The polar vibrations' mean frequency, weighted by what each adds and taken over inverse squares, is 194 cm⁻¹.", "The lowest optical vibration's kinetic energy is 47% Sb, 30% Pd and 22% Zr, and the highest one's 85% Al and 13% Zr."], "on_the_method": {"known_error": "In our tests against measurements, in r²SCAN, electronic permittivities over 5, in transition metals' compounds, were typically 16% too high (12 crystals), and static ones from 20 to 40 were 16% off (20, mostly measured at room temperature)."}}, "run_times": {"this_property": ["r²SCAN DFPT Γ-point phonons, permittivity and Born charges with their ground state (12 atoms, 147 k-points, further k-points of its own for the field's response): 2.1 min on 16 vCPUs (Intel Xeon)."]}}